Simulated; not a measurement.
{"formula": "Ag2CdZn3Ga2S8", "space_group": "P1", "property": "lattice thermal conductivity", "of": {"temperature_K": 600}, "method": {"name": "the phonons' Boltzmann equation with three-phonon, four-phonon and isotope scattering, and wave-like tunnelling between branches, on forces from r²SCAN", "program": "The DFT code, phono3py 4.13 and FourPhonon 1.3, with our own scripts for the force constants", "known_error": "In our tests near 300 K, some in PBEsol, crystals that were too anharmonic for this method or had imaginary modes came out at 0.3 to 4 times the measured value."}, "notes": ["Cd and Zn are ordered here on sites with like surroundings, over which a real sample may mix them at random. The conductivity is the ordered model's. Scattering by disorder is left out, so the disordered alloy's may be several times lower, above all where it mixes unlike masses.", "An element's sites are numbered in the order in which the structure lists them.", "Wavevectors q are in the reciprocal axes of the conventional cell.", "The remaining notes are on the crystal's structure and ground state.", "r²SCAN puts Cu's and Ag's filled d levels too high, so such a compound's gap is typically 0.6 to 1.1 eV too narrow, and can close."], "caution": "Some of these results are doubtful; see the notes after them.", "values": {"conductivity_W_per_m_K": null}, "structure": {"cell": {"a": 6.421, "b": 6.683, "c": 7.917, "alpha": 90.15, "beta": 90.03, "gamma": 89.86}, "sites": [["Ag", "1a", 0, 0, 0], ["Ag", "1a", 0.4882, 0.3203, 0.515], ["Cd", "1a", 0.9903, 0.4999, 0.2605], ["Zn", "1a", 0.4889, 0.8412, 0.2557], ["Zn", "1a", 0.4868, 0.833, 0.7584], ["Zn", "1a", 0.9888, 0.4995, 0.7581], ["Ga", "1a", 0.4896, 0.3445, 1.0032], ["Ga", "1a", 0.985, 0.9879, 0.5137], ["S", "1a", 0.3424, 0.9647, 0.5087], ["S", "1a", 0.3532, 0.5067, 0.775], ["S", "1a", 0.3851, 0.5047, 0.2431], ["S", "1a", 0.3915, 0.0129, 0.0058], ["S", "1a", 0.8438, 0.3524, 0.9934], ["S", "1a", 0.8523, 0.8547, 0.2726], ["S", "1a", 0.8528, 0.823, 0.7412], ["S", "1a", 0.8839, 0.3138, 0.5241]], "relaxed_in": "r²SCAN", "starting_structure": "a calculated one from the Materials Project"}, "ground_state": {"method": "r²SCAN", "program": "dft", "energy_above_hull_meV_per_atom": 8, "magnetic_order": "none"}, "notes_on_the_results": {"notes": ["The conductivity isn't settled, since in displacements as large as thermal motion's at 600 K the cubic forces are 30.3% of the harmonic ones, and we trust force constants of the lattice at rest only up to 30%. Its phonons' widths are on average 4.8% of their frequencies. The fitted force constants give no imaginary phonon.", "The solution itself came to 1.40 W/(m K), as a mean over directions. That and the figures below may be far off, and count as no values. In our tests, crystals that were too anharmonic mostly came out at 0.4 to 0.9 times their measured conductivities, but CuI at 4 times. The force constants were fitted to the forces in 296 randomly displaced supercells, with Born charges found by perturbation theory with r²SCAN.", "By direction, the solution came to 1.46 W/(m K) along a, 1.35 along b and 1.39 along c.", "The heat capacity is 1.90 MJ/(m³ K). In displacements as large as classical thermal motion's, the cubic forces are 30% of the harmonic ones. The strongest bonds set that figure, which says little of a loosely held atom. Over all the modes, most of which carry little heat, the phonons' widths are on average 4.8% of their frequencies, and would be 3.1% without four-phonon scattering. Four-phonon collisions make 32% of the scattering of those that carry the heat.", "Half of the heat is carried by phonons below 28 cm⁻¹, and nine tenths below 98, in a spectrum that reaches 380 and whose widest gap runs from 183 to 227. Half is carried by free paths of over 67 nm, in modes that hold 0.24% of the heat capacity. Half is carried by phonons that are faster than 2.1 km/s, and half by those that live longer than 22 ps. These medians follow whichever modes still carry the heat, so more scattering can raise them.", "By frequency, in steps of 20 cm⁻¹ from zero, the shares of the heat are 23, 53, 8, 3, 3, 4 and 4%, with 2% above 140. By branch, counted from the lowest at each wavevector, the first 6 carry 35, 33, 14, 1, 0 and 0%, and the other 42 together 17%.", "These are the 8 modes with the largest shares of the heat on this mesh of 441 wavevectors, each with its number of equivalent wavevectors, its frequency, speed and lifetime, and their joint share: branch 3 at q = (0, 1/7, 0), ×2, 33 cm⁻¹, 4.2 km/s, 22 ps, 3.8%; branch 1 at q = (0, 1/7, 0), ×2, 16 cm⁻¹, 2.1 km/s, 80 ps, 3.5%; branch 1 at q = (1/9, 0, 0), ×2, 12 cm⁻¹, 2.0 km/s, 120 ps, 3.5%; branch 1 at q = (0, 0, 1/7), ×2, 13 cm⁻¹, 2.2 km/s, 85 ps, 3.3%; branch 2 at q = (0, 0, 1/7), ×2, 14 cm⁻¹, 2.3 km/s, 79 ps, 3.2%; branch 3 at q = (0, 0, 1/7), ×2, 28 cm⁻¹, 4.4 km/s, 20 ps, 3.1%; branch 2 at q = (1/9, 0, 0), ×2, 12 cm⁻¹, 2.1 km/s, 92 ps, 2.9%; branch 3 at q = (1/9, 0, 0), ×2, 31 cm⁻¹, 5.0 km/s, 15 ps, 2.8%. The modes nearest Γ also stand for the longer waves that the mesh misses, so their shares, and those of the lowest frequencies, depend on the mesh. The four-phonon rates are sampled at random, so the lifetime and share of a mode that is scattered mostly that way can be far off.", "It would be 53% higher without four-phonon scattering, the same with one isotope of each element, and the same by relaxation times, which treat every collision as resisting the flow. Tunnelling between modes gives 13% of it, or 0.19 W/(m K), which is left out of the shares of the heat above. Our own correction for the longest sound waves, which phono3py's mesh samples poorly, gives 18% of the conductivity. In grains of 100 nm, whose walls scatter every phonon, it is 0.93 W/(m K), or 66% as much. That includes 0.19 W/(m K) of tunnelling, which was calculated again with the walls' scattering added to the modes' widths. Of the heat in those grains, tunnelling aside, half is carried below 33 cm⁻¹ and nine tenths below 118, and the lowest three branches carry 71%. With tunnelling, the conductivity within such a grain is 0.96 W/(m K) along a, 0.90 along b and 0.93 along c. Tunnelling isn't calculated again for the mean values without four-phonon scattering and with one isotope of each element, but is held at 0.19 W/(m K).", "By the fitted force constants, the lowest optical mode at Γ is 42 cm⁻¹, moving the atoms mostly along c, with 74% of its kinetic energy on Ag (39% on Ag1 and 35% on Ag2) and 14% on S; and the lowest mode of the waves that double the cell, at q = (0, 1/2, 0), is 39 cm⁻¹, moving the atoms mostly along c, with 56% of its kinetic energy on Ag (41% on Ag1 and 15% on Ag2), 16% on S, 16% on Cd and 10% on Zn. Under 40 cm⁻¹ the fit can be off by tens of cm⁻¹, and can hide a weak instability. A mode can be low because its atoms are heavy, so these shares needn't show which atom is held most loosely.", "At 600 K its phonons are strongly damped. Heat then also shifts their frequencies, which is left out, and can change the value by a third or more.", "A separate calculation of its harmonic spectrum, by frozen waves, found no imaginary mode at its own wavevectors."]}, "run_times": {"this_property": ["Drawing of randomly displaced supercells: 4 s on 4 vCPUs (AMD EPYC).", "r²SCAN single point, 300 runs: from 5 s (48 atoms, 6 k-points) to 37 s (80 atoms, 12 k-points) on 16 vCPUs, summing to 70 min.", "r²SCAN DFPT permittivity and Born charges with their ground state (16 atoms, 48 k-points, further k-points of its own for the field's response): 2.2 min on 16 vCPUs (AMD EPYC).", "phono3py and FourPhonon, phonon Boltzmann transport with three-phonon scattering and randomly sampled four-phonon processes, after a fit of force constants to given forces (16 atoms, 441 three-phonon q-points): 28 min on 32 vCPUs (Intel Xeon).", "Together these used 34 vCPU-hours."]}}